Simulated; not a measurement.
{"molecule": "Si(OH)(OEt)2", "what": "The cross section and rate for the ionisation of diethoxo(hydroxo)silicon by electrons, with its polarisability, in the gas", "formula": "C4H11O3Si", "ligands": {"OH": "hydroxo", "OEt": "ethoxo"}, "about": "Each species is calculated as one molecule in vacuum, in its lowest form found. Molecules are chosen to fill series, and some have never been made.", "series": ["The ions of M(OH)(OEt)2, in the gas", "The ions of Si(OEt)2X, in the gas", "The ions of Si(OH)X2, in the gas", "The ions of Si(OH)ₙ(OEt)2, in the gas", "The ions of Si(OH)₃₋ₙ(OEt)ₙ, in the gas", "The ions of Si(OH)(OEt)ₙ, in the gas"], "method": {"structure": "The lowest form found of the neutral, a doublet, from starts that the learned potential OrbMol-v2 proposed. It was relaxed in ωB97X-D3(BJ), in PySCF.", "cross_section": "The binary-encounter-Bethe (BEB) model of Kim and Rudd (Phys. Rev. A 50, 3954), a formula with no fitted constant, on the binding and kinetic energies of Hartree–Fock orbitals from PySCF 2.15.1. Those are in def2-TZVP. The level with the largest share (97%) of the orbital that ωB97X-D3(BJ)'s ion lacks is moved to ωB97M-V's vertical ionisation energy, as is any that lies above that, and the others keep Hartree–Fock's energies, which are often too deep. The rates depend strongly on those levels, so they're rougher than the peak. It's the total over all the ions that a collision gives, but leaves out excitation followed by autoionisation. Orbitals of like energies are listed together. Atoms beyond Ne have that basis uncontracted, and SBKJC core potentials, after Huo and Kim (Chem. Phys. Lett. 319, 576). Ionisation from those cores is left out.", "on_G₀W₀'s_levels": "The same sum, on ωB97X-D3(BJ)'s orbitals in that basis, with their binding energies from PySCF's G₀W₀ (density-fitted, by analytic continuation), and with no level moved. Each estimates a band of the photoelectron spectrum, without spin–orbit coupling, though beyond about 20 eV a real band often breaks up into satellites. Levels that DFT puts deeper than 40 eV only keep DFT's energies, and are marked so. A level's make-up is Löwdin's, in the free atoms' orbitals. Each spin has levels of its own, which only roughly stand for the ion's multiplets.", "dipole_and_polarisability": "ωB97M-V without its VV10 term, in PySCF, with all electrons in x2c-TZVPPall and diffuse functions. The polarisability is the electronic part alone, from the dipole in small static fields."}, "checks_against_measurements": ["On 13 measured peak cross sections of main-group molecules (etchants, CO2 and halides of Si, Ga, Ge and Sn), BEB on Hartree–Fock's levels is off by a mean of 1.54 Å² (20.6%), and it misses the limits that were set beforehand (20% in values, 50% in their differences, and 85% of those with the right sign). Its mean signed error is -9.8%, and its largest is 3.71 Å². Its differences between related molecules are 38% off, and 10 of the 11 that are clearly not zero have the right sign. On those 13, BEB on G₀W₀'s levels is off by 22.7%, and misses the limits too. On 7 more (alcohols, oxides of nitrogen and C2H2), which are too few to judge, the two are off by 12.5% and 20.6%, or 16.1% and 19.5% with a rough value for SiMe4.", "The rates, and the cross sections away from the peak, aren't checked.", "On 240 measured photoelectron bands up to 20 eV, of 50 small closed-shell molecules with no metal (matched in order), G₀W₀ is off by a mean of 0.24 eV (1.6%) and at most 1.0 eV, which passes the limit of 3% that was set beforehand. On 58 measured first bands of closed shells, many with heavy atoms, G₀W₀ is off by a mean of 0.15 eV (1.3%) and at most 0.5 eV, which passes the limit of 3% that was set beforehand. Radicals' aren't checked.", "On 16 measured polarisabilities (of hydrides, halides, three metallocenes and OsO4), ωB97M-V is off by a mean of 0.31 Å³ (3.6%), which passes the limit of 6% that was set beforehand, as do its trends. It had no case like this one, so this counts as unchecked."], "vertical_ionisation_energy_eV": {"ωB97M-V": 7.49, "PBE0-D3(BJ)": 7.63, "r²SCAN-D4": 7.55, "B2GP-PLYP-D3(BJ)": 7.55, "CCSD(T)": 7.59}, "Hartree–Fock_orbitals_[binding_eV,kinetic_eV,electrons]": [[9.0, 32.6, 1, "moved to the ionisation energy"], [12.1, 50.3, 2], [12.5, 45.0, 3], [12.8, 47.3, 2], [13.1, 45.3, 1], [13.9, 50.3, 1], [14.1, 45.3, 1], [14.4, 37.4, 5], [14.7, 34.8, 2], [14.7, 41.3, 1], [15.0, 51.9, 1], [15.6, 52.3, 1], [15.8, 43.7, 2], [16.2, 40.3, 1], [16.7, 40.4, 1], [17.3, 36.8, 2], [17.6, 32.1, 2], [17.9, 41.3, 2], [18.6, 42.4, 2], [20.2, 42.9, 2], [22.9, 38.7, 4], [27.5, 39.1, 4], [36.3, 71.2, 4], [37.1, 65.9, 2], [306.1, 436.0, 8], [559.2, 794.4, 6]], "BEB_cross_section_Å²": {"8 eV": 0.0657, "10 eV": 0.332, "12 eV": 0.567, "15 eV": 1.59, "20 eV": 4.95, "30 eV": 10.7, "50 eV": 16.0, "70 eV": 17.5, "100 eV": 17.5, "200 eV": 14.3, "500 eV": 8.63, "1000 eV": 5.28}, "its_peak": {"eV": 83, "Å²": 17.6}, "BEB_rate_coefficient_for_Maxwellian_electrons_m³_per_s": {"kT = 2 eV": {"value": 4.3e-16, "with_the_methods'_highest_and_lowest_ionisation_energies": [4e-16, 4.3e-16]}, "kT = 3 eV": {"value": 2.9e-15, "with_the_methods'_highest_and_lowest_ionisation_energies": [2.8e-15, 2.9e-15]}, "kT = 5 eV": {"value": 1.9e-14, "with_the_methods'_highest_and_lowest_ionisation_energies": [1.9e-14, 1.9e-14]}, "kT = 10 eV": {"value": 1.1e-13, "with_the_methods'_highest_and_lowest_ionisation_energies": [1.1e-13, 1.1e-13]}}, "on_G₀W₀'s_levels": {"G₀W₀_levels_[binding_eV,kinetic_eV,electrons,make-up]": [[7.9, 35.7, 1, "31% O 2p, 30% Si 3p"], [10.8, 55.2, 2, "68% O 2p"], [11.3, 49.5, 2, "55% O 2p, 22% H 1s"], [11.5, 51.0, 2, "52% O 2p, 24% C 2p"], [11.8, 53.3, 2, "58% O 2p, 22% C 2p"], [12.7, 52.0, 2, "71% O 2p"], [13.3, 44.8, 1, "46% O 2p, 28% C 2p"], [13.5, 37.3, 4, "42% C 2p, 30% H 1s"], [13.8, 34.8, 3, "46% C 2p, 30% H 1s"], [13.8, 39.3, 1, "35% O 2p, 34% C 2p"], [14.1, 48.0, 1, "58% O 2p, 21% C 2p"], [14.5, 42.2, 2, "50% C 2p, 34% O 2p"], [15.0, 38.5, 2, "47% C 2p, 30% O 2p"], [16.1, 35.5, 2, "48% C 2p, 26% O 2p"], [16.3, 30.0, 2, "54% C 2p, 22% H 1s"], [16.5, 41.5, 2, "41% O 2p, 36% C 2p"], [17.1, 42.7, 2, "48% O 2p, 26% C 2p"], [18.6, 43.0, 2, "53% O 2p"], [20.7, 40.1, 4, "31% C 2s, 28% H 1s"], [24.2, 40.5, 4, "51% C 2s, 25% H 1s"], [30.9, 71.6, 4, "69% O 2s"], [31.6, 65.5, 2, "64% O 2s"], [280.1, 435.5, 8, "99% C 1s", "DFT's"], [522.8, 793.8, 6, "100% O 1s", "DFT's"]], "BEB_cross_section_Å²": {"8 eV": 0.00626, "10 eV": 0.225, "12 eV": 0.613, "15 eV": 2.27, "20 eV": 6.42, "30 eV": 12.9, "50 eV": 18.5, "70 eV": 20.0, "100 eV": 19.8, "200 eV": 16.0, "500 eV": 9.58, "1000 eV": 5.84}, "its_peak": {"eV": 80, "Å²": 20.1}, "BEB_rate_coefficient_for_Maxwellian_electrons_m³_per_s": {"kT = 2 eV": 4.4e-16, "kT = 3 eV": 3.5e-15, "kT = 5 eV": 2.3e-14, "kT = 10 eV": 1.3e-13}, "agreement": "Its first level, at 7.94 eV, is 6% above ωB97M-V's vertical ionisation energy. Its peak is 14% above that on Hartree–Fock's levels, and its rate at kT = 3 eV is 19% above theirs."}, "in_ωB97M-V": {"dipole_moment_D": 0.82, "mean_polarisability_Å³": 13.8}, "atoms_in_ωB97X-D3(BJ)_Å": "Si 0.000 0.000 0.000; O 0.904 0.320 -1.345; H 1.263 -0.434 -1.822; C -1.722 3.563 0.490; C -1.368 2.329 -0.319; O -0.647 1.418 0.511; H -2.345 3.293 1.356; H -2.279 4.281 -0.132; H -0.810 4.056 0.860; H -2.283 1.840 -0.698; H -0.748 2.598 -1.191; C -0.463 -1.246 3.067; C 0.711 -0.401 2.599; O 0.964 -0.554 1.203; H -0.594 -1.150 4.157; H -0.297 -2.308 2.827; H -1.397 -0.923 2.581; H 0.534 0.664 2.823; H 1.636 -0.705 3.116", "run_times": ["ωB97X-D3(BJ) relaxations of a neutral species, with its vibrations, and its single points in four functionals and with spin–orbit coupling, and its ions at that structure, its Hartree–Fock orbitals and its dipole in small fields, in PySCF (19 atoms): 967 s on 8 vCPUs (AMD EPYC).", "ωB97X-D3(BJ) single points of a neutral and its cation, with the neutral's Hartree–Fock orbitals and G0W0 levels, in PySCF (19 atoms): 222 s on 8 vCPUs (AMD EPYC)."]}